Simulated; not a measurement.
{"formula": "MoSbO5", "space_group": "P2_1/c", "property": "magnetic ground state among collinear orders", "method": {"name": "r²SCAN+U (U = 2.7 eV on Mo)", "program": "dft", "known_error": "On oxides and halides with a U in our tests, it told rightly whether a magnet has a net moment or is an antiferromagnet in 158 of 184, missed measured ordered moments by 0.3 μB on average, and gave an order to 10 of 11 that really have none. Its competing phases and elements may have used any of our builds. Put on one zero, their energies agreed within 0.13 meV per atom in nine of ten, but about one magnetic run in fifty ended in another state."}, "notes": ["The moments are spins alone, and a site's is that within a sphere whose radius is about 0.4 of its atom's shortest bond. That holds only a third to three quarters of a 4d or 5d ion's spin.", "A label such as O3 counts that element's sites, in the structure's order.", "The values with spin–orbit coupling rest on a further run, with no atom moved and the spins started along c. All the others leave it out.", "The gap in r²SCAN+U may be too narrow, but a U on Mo or W can also open a gap in a crystal that is really a metal.", "A U can give moments to a compound with one d electron that really has none, as it does the metal SrVO₃, and VO₂, whose ions really pair."], "caution": "Some of these results are doubtful; see the notes after them.", "structure": {"cell": {"a": 5.192, "b": 9.807, "c": 7.261, "beta": 108.63}, "sites": [["Mo", "4e", 0.0089, 0.0061, 0.2707], ["Sb", "4e", 0.425, 0.2436, 0.1174], ["O", "4e", 0.1359, 0.1055, 0.0908], ["O", "4e", 0.1648, 0.1015, 0.5116], ["O", "4e", 0.252, 0.6352, 0.8321], ["O", "4e", 0.3173, 0.5927, 0.2866], ["O", "4e", 0.3927, 0.1913, 0.8577]], "relaxed_in": "r²SCAN+U (U = 2.7 eV on Mo)", "starting_structure": "a calculated one from the Alexandria database"}, "values": {"magnetic_order": "antiferromagnetic", "kind_of_order_is_decided_in_this_method": true, "net_moment_μB_per_formula_unit": 0.0, "site_moments_μB": {"Mo": [0.5, -0.5], "O3": [0.03, -0.03], "O4": [0.03, -0.03]}, "with_spin_orbit": {"sizes_of_spin_moments_μB": {"Mo": 0.49}}, "without_it_on_the_same_k_points": {"sizes_of_spin_moments_μB": {"Mo": 0.5}}, "list_of_orders": [{"order": "the ground state's order (spins opposed in none of the Mo–Mo pairs at 3.36 Å, all at 3.90 Å, half at 4.91 Å and none at 5.12 Å)", "energy_meV_per_magnetic_atom": -6.5}, {"order": "spins opposed in none of the Mo–Mo pairs at 3.36 Å, all at 3.90 Å, half at 4.91 Å and all at 5.12 Å", "energy_meV_per_magnetic_atom": -5.5}, {"order": "spins opposed in all of the Mo–Mo pairs at 3.36 Å, all at 3.90 Å, none at 4.91 Å and none at 5.12 Å", "energy_meV_per_magnetic_atom": -3.0}, {"order": "spins opposed in all of the Mo–Mo pairs at 3.36 Å, all at 3.90 Å, none at 4.91 Å and all at 5.12 Å", "energy_meV_per_magnetic_atom": -2.7}, {"order": "parallel spins", "energy_meV_per_magnetic_atom": 0}]}, "ground_state": {"method": "r²SCAN+U", "program": "dft", "energy_above_hull_meV_per_atom": 89}, "notes_on_the_results": {"notes": ["By their coarse meshes of k-points, the list's energies can be several meV off.", "Spins are parallel out to 3.36 Å, and opposed in all of the Mo–Mo pairs at 3.90 Å and in half at 4.91 Å. The spins form (011) layers 2.6 to 3.0 Å apart, two up and two down.", "This is the lowest state found from 14 collinear starts. The list's distances and energies, per Mo, are from rougher runs with fewer k-points, on the structure relaxed from parallel spins. With the full k-points, and relaxed only where that promised a gain, this state lies 6.5 meV per Mo below parallel spins. Relaxing this order promised next to no gain, so its structure is the one to which the parallel start relaxed. The list leaves out further states, from −2.4 up.", "The electrons with a U may settle in several states, and this is the lowest that a search found in this cell.", "A U works against bonds between atoms of Mo or W, and favours moments in their place. In our tests the U stretched the Mo–Mo pairs of four halides 0.6 to 0.7 Å beyond their measured lengths, which r²SCAN alone missed by 0.2 to 0.3. It stretched two other crystals' by 0.2, and left several as they were. In this crystal, atoms of Mo or W have moments, and their polyhedra share edges or faces. Not all such neighbours really bond. But if these do, their moments, their couplings and the gap may be false, and a form with shorter bonds may be more stable. An oxide may also seem much more stable than it is: of 36 with such moments, the U lowered the energy above the hull in 28, and by over 100 meV per atom in 11."]}}